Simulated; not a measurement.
{"formula": "Fe2TiAl", "space_group": "Fm-3m", "property": "phonon-limited electrical resistivity", "method": {"name": "An attempt at harmonic phonons and their coupling to each spin's electrons by linear response in PBEsol, without spin–orbit coupling, and then at the Boltzmann equation with the spins held as they came out, whose result our own script scales to the converged plasma energies", "program": "dft", "known_error": "It leaves out magnons and disorder of the spins, and in our tests it gave 0.24 to 0.79 times the measured resistivities of seven magnets that are ordered at 300 K, and Fe's current a polarisation of 21%, against 77% measured in a film (arXiv:2412.20531). Those runs had passed the checks that this one failed."}, "notes": ["Magnons and disorder of the spins are left out. They add to the resistivity and mix the two spins' currents, the more so the nearer the ordering temperature is, which isn't calculated here.", "These numbers are for spins that are held in order, which can itself make directions differ. If the real crystal orders only below 300 K, or not at all, then at 300 K its current isn't polarised, and any disordered moments may scatter more than the phonons do.", "It's in PBEsol since we don't run r²SCAN's linear response on magnets.", "The remaining notes are on the crystal's structure and ground state.", "r²SCAN puts the magnetic metals Cr, Fe and Co too low in energy beside many of their compounds, so one that has been made can seem unstable, most of all where that element is among its competing phases.", "r²SCAN can give a metal moments that are too large, or that the real one lacks, and can choose the wrong order."], "caution": "Some of these results are doubtful; see the notes after them.", "values": {"resistivity_300K_microohm_cm": null}, "structure": {"cell": {"a": 5.828}, "sites": [["Fe", "8c", 0.25, 0.25, 0.25], ["Ti", "4a", 0, 0, 0], ["Al", "4b", 0.5, 0.5, 0.5]], "relaxed_in": "r²SCAN", "starting_structure": "a calculated one from the Materials Project"}, "ground_state": {"method": "r²SCAN", "program": "dft", "energy_above_hull_meV_per_atom": 40, "magnetic_order": "ferrimagnetic"}, "notes_on_the_results": {"notes": ["No value is given. PBEsol loses or turns 72% of its moments, so the response would be of another state than the ground state's. Either state may be the real one.", "The run's numbers follow all the same. They may be far off.", "The DFT code relaxed the crystal again in PBEsol, starting from the ground state's magnetic order, where its volume is 3.5% smaller. The moments within its atoms' spheres are 44% below the ground state's, and its net moment is 0.92 μB per formula unit, against the ground state's 1.15. Linear response gave its harmonic phonons and their coupling to each spin's electrons, on a mesh that stands for a supercell 12 Å wide.", "With the spins held as they came out, the Boltzmann equation gives a perfect crystal 18.4 μΩ cm from phonons at 300 K. The mean free path, weighted by the current, is 23.5 nm.", "Carriers, in PBEsol: those of the majority spin have a plasma energy of 1.31 eV and 0.063 states per eV per atom, with λ = 0.050 and λ_tr = 0.048. Those of the minority have a plasma energy of 3.07 eV and 0.81 states per eV per atom, with λ = 0.43 and λ_tr = 0.43. λ_tr counts each collision by how much it turns the current.", "By Ziman's formula, each spin's conductivity goes as its plasma energy squared over λ_tr. If only phonons scatter, and no collision flips a spin, the current's spin polarisation is then +24%.", "By Drude's formula, the resistivity is scaled from the plasma energies on the Fermi surface's mesh to the converged ones. On half as many points along each axis of that mesh, it differs by 4%. For any spin that carries much of the current, the full mesh's density of states is within 3% of the converged one. The phonons' own mesh wasn't refined. At q = (0.25, 0.25, 0), q = (0.25, 0.25, 0.5), q = (0.75, −0.25, 0) and q = (0.75, −0.25, 0.5) in the reciprocal axes of the cell that is given, where a distortion would double the magnetic cell, the phonons are merely interpolated, so an instability there could be missed.", "The remaining notes are on the crystal's structure and ground state.", "In its magnetic order, a distortion strains the crystal by up to 0.9% and shifts atoms by up to 0.07 Å, which is averaged out in the structure that is given."]}, "run_times": {"this_property": ["PBEsol single point (16 atoms, 48 k-points, spin-polarised): 8 s on 4 vCPUs (AMD EPYC 9R45).", "PBEsol relaxation (16 atoms, 210 k-points, spin-polarised, 6 steps): 16 s on 16 vCPUs (AMD EPYC).", "PBEsol relaxation (16 atoms, 490 k-points, spin-polarised, 4 steps): 4 s on one H100 GPU.", "PBEsol DFPT electron–phonon coupling with its ground state and Boltzmann resistivity (16 atoms, 216 k-points, 8-point q-mesh, 4,096-point fine k- and q-mesh, spin-polarised): 52 min on 60 vCPUs (AMD EPYC).", "Together these used 52 vCPU-hours and 4 s of an H100."]}}